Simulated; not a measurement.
{"formula": "Ca2AlMoO6", "space_group": "P2_1/c", "property": "electronic permittivity and Born charges", "method": {"name": "HSE06 perturbation theory, with the ions held, on the structure from r²SCAN+U (U = 2.7 eV on Mo), in its magnetic order", "program": "dft", "known_error": "In our tests of HSE06 on 15 magnetic insulators, beside four in which it gave no value or didn't finish, the electronic permittivity was typically 6% from the measured one, and no crystal's mean error was much over 10%, except in two compounds of Eu, whose values were 20 and 51% too high, but no tested crystal had a moment on a 4d or 5d metal."}, "notes": ["The indices and the reflectance, at normal incidence, hold well below the gap and above the vibrations, and the polarisability is by Clausius and Mossotti's relation. A single permittivity is a mean over directions, and the single index and the reflectance follow from the mean electronic permittivity. The principal indices are listed lowest first, and the birefringence is their spread.", "Tensors have x along a and y in the plane of a and b, and a Born tensor is that of the atom at its site's listed position, with a row for each direction of the field. An element's sites are numbered in the structure's order.", "The structure's stability wasn't tested in HSE06.", "The remaining notes are on the crystal's structure and ground state.", "The gap in r²SCAN+U may be too narrow, but a U on Mo or W can also open a gap in a crystal that is really a metal.", "r²SCAN+U can choose the wrong magnetic order, or give one to a crystal that really has none.", "A U can give moments to a compound with one d electron that really has none, as it does the metal SrVO₃, and VO₂, whose ions really pair."], "caution": "Some of these results are doubtful; see the notes after them.", "structure": {"cell": {"a": 5.328, "b": 5.372, "c": 9.264, "beta": 124.63}, "sites": [["Ca", "4e", 0.2402, 0.0378, 0.7467], ["Al", "2a", 0, 0, 0], ["Mo", "2d", 0.5, 0, 0.5], ["O", "4e", 0.1635, 0.2191, 0.4603], ["O", "4e", 0.2566, 0.7148, 0.4651], ["O", "4e", 0.3144, 0.0164, 0.2427]], "relaxed_in": "r²SCAN+U (U = 2.7 eV on Mo)", "starting_structure": "a calculated one from the Alexandria database"}, "values": {"electronic_permittivity": 4.54, "refractive_index": 2.13, "principal_refractive_indices": [2.119, 2.127, 2.149], "birefringence": 0.03, "reflectance_below_the_gap": 0.131, "electronic_polarisability_Å3_per_formula_unit": 14.1, "electronic_permittivity_tensor": [[4.54, 0, 0.06], [0, 4.52, 0], [0.06, 0, 4.57]], "born_charges_e": [{"site": "Ca", "mean": 2.46, "tensor": [[2.5, 0.04, 0.12], [0.22, 2.47, 0.09], [-0.08, 0.16, 2.42]]}, {"site": "Al", "mean": 4.11, "tensor": [[4.08, 0.2, -0.45], [-0.45, 4.19, 0], [0.49, 0.07, 4.06]]}, {"site": "Mo", "mean": 6.07, "tensor": [[6.06, 0.83, 0.39], [0.5, 6.35, 0.19], [0.09, -0.09, 5.78]]}, {"site": "O1", "mean": -2.48, "tensor": [[-3.07, 0.86, -0.17], [0.88, -2.57, 0.13], [-0.29, 0.09, -1.79]]}, {"site": "O2", "mean": -2.61, "tensor": [[-2.63, -1.2, -0.26], [-1.14, -3.36, -0.38], [-0.21, -0.21, -1.82]]}, {"site": "O3", "mean": -2.47, "tensor": [[-1.87, -0.04, 0.35], [0.08, -1.81, -0.01], [0.29, 0.19, -3.73]]}]}, "ground_state": {"method": "r²SCAN+U", "program": "dft", "energy_above_hull_meV_per_atom": 8, "magnetic_order": "ferromagnetic"}, "notes_on_the_results": {"notes": ["Where the gap without exact exchange is narrow or closed, as it is here, HSE06's electronic permittivity can be far off."]}, "run_times": {"this_property": ["HSE06 single point (20 atoms, 36 k-points, spin-polarised): 2.3 min on 16 vCPUs (AMD EPYC).", "HSE06 DFPT permittivity and Born charges with their ground state (20 atoms, 36 k-points, further k-points of its own for the field's response, spin-polarised): 7.9 min on 32 vCPUs (Intel Xeon).", "Together these used 4.8 vCPU-hours."]}}